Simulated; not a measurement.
{"subject": "Segregation of Mg to the coherent interface of Rh(111) with Ru(0001)", "series": ["Guests at the coherent interface of Rh(111) with Ru(0001), in which the guest changes", "Mg at the interfaces of Rh (fcc), in which the other material or the faces that meet changes"], "method": "Plane-wave PAW r²SCAN, at a cutoff of 450 eV, with no spin–orbit coupling, zero-point energy or entropy. The periodic cell has 132 sites and one guest for every 0.75 nm² of the interface, 9.3 Å from its images. Its size is fixed, and its second interface, whose atoms are held, is 15.4 Å away across the Rh. The learned potential PET-MAD proposed forms at the interface from 16 starts. r²SCAN relaxed 2 of those forms, mostly the likeliest to be lowest. The perfect crystal, in a cell of 108 sites, was searched likewise. The starts had the guest both on sites and in holes, and an atom that it replaces goes to the perfect crystal. A guest beside a vacancy wasn't tried, and a large one may lie lower there. Nor was it tried on the sites of the Ru or inside that, where it may lie lower. Relaxations ran to 0.015 eV/Å, looser than the program's default, on 6 k-points with a Gaussian smearing of 0.25 eV. Each energy is a single point on 33 k-points, at a smearing of 0.15 eV, with a search for lower electronic states, extrapolated to no smearing. In those the program solves a few k-points and interpolates to the rest, which isn't its default, and the search's trials take a coarser mesh. The other cells' meshes are about as dense. The other methods are such single points on r²SCAN's lowest structures, scaled to their own volume of Rh: PBEsol (360 eV, lengths × 0.9943) and RPBE (360 eV, lengths × 1.0142). Neighbours are an element's atoms up to 1.25 times as far as its nearest. A segregation energy is a form's energy less that of the guest's lowest form in the perfect crystal, so a negative one means that the interface binds it. Whether the guest would dissolve or precipitate isn't tested.", "known_errors": "In our tests on 6 cases at interfaces, twice the area moved the lowest segregation energy by 0.04 eV on average (8% of the mean size, and at most 0.11 eV), and the change in the work of separation by 0.07 eV on average (8% of the mean size, and at most 0.18 eV). Harder searches on other potentials found a form over 0.05 eV lower, in the bulk or at the interface, in none of 20 random cases, and on the faces in 4 of 20. None of those tests had a compound wire or SiO2. ", "lab_check": "Too few measurements could be compared to pass or fail our segregation energies at interfaces. Against the only one, a loosely measured enthalpy at Al's interface with Al₂O₃, r²SCAN bound the guest too weakly, by 57% of the measured size.", "clean_interface": {"method": "r²SCAN", "surface_cells_of_wire_and_partner": [1, 1], "angle_between_their_shortest_lattice_vectors_deg": 0.0, "wire_strain_percent": 0, "partner_principal_strains_percent": [-0.6, -0.6], "wire_thickness_A": 15.4, "partner_thickness_A": 8.5, "wire_atoms_in_a_full_layer": 12, "wire_atoms_added_at_the_interface": 0, "wires_outer_layers": [{"atoms": 12, "spacing_from_the_partners_first_layer_A": 2.16}], "pairs_across_the_interface": {"Rh-Ru": {"shortest_A": 2.66, "within_3.46_A": {"pairs_per_nm2": 48.0, "mean_A": 2.66}}}, "work_of_separation_J_m2": 5.1, "work_of_parting_one_layer_within_the_wire_J_m2": 4.34, "found_by": "learned potentials' searches over translations and the number of the wire's atoms, with the lowest forms relaxed in r²SCAN. The orientation and termination were chosen, and the interface was kept sharp."}, "in_the_perfect_crystal": [{"form": "in place of Rh", "r²SCAN": {"site_without_the_guest": {"neighbours": "12 Rh at a mean 2.69 Å", "Voronoi_volume_A3": 13.7}, "guest_to_neighbours_A": {"Rh": [2.7, 2.7, 2.7, 2.7, 2.7, 2.7, 2.7, 2.7, 2.7, 2.7, 2.7, 2.7]}, "guest_Voronoi_volume_A3": 14.0, "largest_move_of_the_host_A": 0.02, "guest_Bader_charge_e": 1.62}}], "at_the_interface": [{"form": "in place of Rh, 3.3 Å from the plane", "such_places_per_nm2": 15.99, "r²SCAN": {"site_without_the_guest": {"neighbours": "12 Rh at a mean 2.70 Å", "Voronoi_volume_A3": 13.8}, "guest_to_neighbours_A": {"Rh": [2.7, 2.7, 2.7, 2.7, 2.7, 2.7, 2.71, 2.71, 2.72, 2.73, 2.73, 2.73]}, "guest_Voronoi_volume_A3": 14.1, "largest_move_of_the_host_A": 0.03, "guest_Bader_charge_e": 1.61, "segregation_energy_eV": 0.01}}, {"form": "in place of Rh, 1.1 Å from the plane", "such_places_per_nm2": 15.99, "r²SCAN": {"site_without_the_guest": {"neighbours": "3 Ru at a mean 2.66 Å and 9 Rh at a mean 2.70 Å", "Voronoi_volume_A3": 13.7}, "guest_to_neighbours_A": {"Rh": [2.68, 2.68, 2.68, 2.7, 2.7, 2.7, 2.7, 2.7, 2.7], "Ru": [2.77, 2.77, 2.77]}, "guest_Voronoi_volume_A3": 14.1, "largest_move_of_the_host_A": 0.04, "guest_Bader_charge_e": 1.61, "segregation_energy_eV": 0.48}}], "lowest_form": {"segregation_energy_eV": {"r²SCAN": 0.01, "PBEsol": -0.01, "RPBE": 0.0}, "agreement": "In r²SCAN, PBEsol and RPBE the value is within 0.05 eV of zero."}, "cohesion": {"method": "The cell is parted between its two materials by 13 Å of vacuum, with a dipole correction, and relaxed. The change in the work of separation is the guest's energy on the faces less that in its lowest form at the interface (Rice and Wang's measure), so a positive one strengthens it and a negative one embrittles it. This is ideal brittle parting, with no plasticity, and it matters only as far as the guest gathers there. r²SCAN relaxed 6 of the potential's forms on the faces. The two materials stay joined at the cell's second interface.", "lab_check": "This sort missed its lab check, of the sign of a guest's effect on adhesion. With the guest in the lowest form that counted on either face, r²SCAN (in some cases r²SCAN+rVV10) had the right sign in 12 of 13 cases where it lowers a measured adhesion, and in 6 of 11 where it raises one (3 of 11 before we found values on oxides' faces unsound, and stopped counting them). With the guest kept on the wire's face those were 9 of 13 and 9 of 11. Most of the measurements are loose, and a bare face can be far more reactive than a real one.", "doubts": ["Some of these results are doubtful; see the notes after them."], "with_the_guest_on_the_face_of_the_wire": {"form": "in place of Rh, 0.4 Å beyond the outermost plane of the face of Rh", "r²SCAN": {"site_without_the_guest": {"neighbours": "9 Rh at a mean 2.68 Å"}, "guest_off_that_site_A": 0.4, "guest_to_neighbours_A": {"Rh": [2.75, 2.75, 2.75, 2.75, 2.75, 2.75, 2.94, 2.94, 2.95]}, "largest_move_of_the_host_A": 0.05, "guest_Bader_charge_e": 1.55, "change_in_work_function_eV": -0.2, "segregation_energy_eV": -0.65}, "change_in_work_of_separation_eV_per_guest": {"r²SCAN": -0.67, "PBEsol": -0.78, "RPBE": -0.54}, "at_this_coverage": {"r²SCAN": {"J_m2": -0.14, "percent_of_the_clean_work": -2.8}}, "agreement": "The methods agree on the sign. In r²SCAN, PBEsol and RPBE it lowers the work of separation of the interface. They span 0.24 eV, or 31% of the largest."}, "with_the_guest_on_the_face_of_the_other_material": {"form": "added, 2.1 Å beyond the outermost plane of the face of Ru", "r²SCAN": {"guest_to_neighbours_A": {"Ru": [2.66, 2.67, 2.67]}, "largest_move_of_the_host_A": 0.05, "guest_Bader_charge_e": 1.2, "change_in_work_function_eV": -1.14, "segregation_energy_eV": 0.11}, "change_in_work_of_separation_eV_per_guest": {"r²SCAN": 0.1, "PBEsol": -0.15, "RPBE": 0.21}, "at_this_coverage": {"r²SCAN": {"J_m2": 0.02, "percent_of_the_clean_work": 0.4}}, "agreement": "The methods disagree on the sign. In PBEsol it lowers the work of this parting, which isn't the easiest. In r²SCAN and RPBE it raises the work of this parting, which isn't the easiest. They span 0.36 eV, or 171% of the largest."}, "notes_on_the_results": {"doubts": ["In r²SCAN, on the faces, the cell without the guest is magnetic, which may be an artefact.", "The clean Rh parts more easily within itself, so this isn't where the joint would break, and its own atoms may also gain by staying on the other face."]}}, "structure": {"about": "The lowest form at the interface, relaxed in r²SCAN, in Å, from the guest outwards. The interface is normal to z.", "cell": [[8.062, 4.654, 0.0], [-8.062, 4.654, 0.0], [1.344, -0.776, 23.932]], "atoms": "Mg 0.00 0.00 0.00; Rh -2.70 0.00 -0.02; Rh -1.35 2.34 -0.02; Rh 2.70 0.00 -0.02; Rh 1.35 2.34 -0.02; Rh 1.35 -2.34 -0.02; Rh -1.35 -2.34 -0.02; Rh 0.00 -1.56 -2.22; Rh 1.35 0.78 -2.22; Rh -1.35 0.78 -2.22; Rh 0.00 1.57 2.24; Rh 1.36 -0.79 2.24; Rh -1.36 -0.79 2.24; Rh 2.68 -1.54 -2.20; Rh -2.68 -1.54 -2.20; Rh 0.00 3.09 -2.20; Rh 2.68 1.54 2.21; Rh -2.68 1.54 2.21; Rh 0.00 -3.09 2.21; Rh 0.00 -4.65 -0.02; Rh 4.03 2.33 -0.02; Rh -4.03 2.33 -0.02; Ru 0.00 -1.55 4.39; Ru -1.34 0.78 4.39; Ru 1.35 0.78 4.39; Rh -1.34 -3.88 -2.21; Rh 4.03 0.78 -2.21; Rh -2.69 3.10 -2.21; Rh -4.03 0.78 -2.21; Rh 1.34 -0.77 -4.40; Rh -1.34 -0.77 -4.40; Rh 4.03 -0.78 2.22; Rh 0.00 1.55 -4.40; Rh 2.69 -3.10 2.22; Rh -4.03 -0.78 2.22; Rh -5.37 0.00 -0.01; Rh 5.37 0.00 -0.01; Ru -2.69 -1.55 4.39; Ru 2.69 -1.55 4.39; Ru 0.00 3.11 4.39; Rh 0.00 -3.11 -4.42; Rh 2.70 1.56 -4.42; Rh -2.70 1.56 -4.42; Ru -1.34 -3.87 4.38; Ru 1.34 -3.87 4.38; Ru -4.03 0.78 4.38; Ru 4.03 0.78 4.38; Rh -5.37 -1.55 -2.21; Rh 4.03 -0.77 -4.40; Rh 5.37 1.55 2.22; Rh -2.68 -3.10 -4.40; Rh -4.03 -0.77 -4.40; Rh 1.35 3.87 -4.40; Rh -1.35 3.87 -4.40; Rh 0.00 0.00 -6.59; Ru -1.34 -0.77 6.50; Ru 1.34 -0.77 6.50; Ru 0.00 1.55 6.50; Ru -5.38 -1.55 4.38; Ru 5.38 -1.55 4.38; Rh -6.72 0.78 -2.21; Rh 6.72 -0.77 2.22; Rh -6.72 -0.77 2.22; Rh -5.38 1.55 -4.40; Rh 1.34 2.33 -6.60; Rh -1.34 2.33 -6.60; Rh 2.69 0.00 -6.60; Rh 1.34 -2.33 -6.60; Rh -2.69 0.00 -6.60; Rh -1.34 -2.33 -6.60; Ru 0.00 -3.10 6.50; Ru 2.69 1.55 6.50; Ru -2.69 1.55 6.50; Ru -2.69 -3.10 6.50; Ru 2.69 -3.10 6.50; Ru -4.03 -0.77 6.50; Ru 4.03 -0.77 6.50; Rh 4.03 2.33 -6.59; Rh -4.03 2.33 -6.59; Rh 5.37 0.00 -6.60; Rh -5.38 0.00 -6.60; Ru 0.00 -1.55 8.64; Ru -1.34 0.78 8.64; Ru 1.35 0.78 8.64; Rh 1.34 0.78 -8.78; Rh 0.00 -1.55 -8.78; Rh -1.34 0.78 -8.78; Ru -2.69 -1.55 8.64; Ru 2.69 -1.55 8.64; Ru 0.00 3.11 8.64; Rh -2.69 -1.55 -8.78; Rh 2.69 -1.55 -8.78; Rh 0.00 3.11 -8.78; Ru -6.72 -0.77 6.50; Ru 6.72 -0.77 6.50; Ru -1.34 -3.87 8.64; Ru 1.34 -3.88 8.64; Ru -4.03 0.78 8.64; Ru 4.03 0.78 8.64; Rh -1.34 -3.88 -8.79; Rh 4.03 0.78 -8.79; Rh -4.03 0.78 -8.79; Rh -2.69 3.11 -8.79; Ru -5.37 -1.55 8.64; Ru 5.38 -1.55 8.64; Rh -8.06 0.00 -6.59; Rh -5.38 -1.55 -8.79; Ru 1.34 -0.77 10.75; Ru -1.34 -0.78 10.75; Ru 0.00 1.55 10.75; Rh -6.72 0.78 -8.79; Rh 1.34 -0.77 -11.02; Rh -1.34 -0.78 -11.02; Rh 0.00 1.55 -11.02; Ru 0.00 -3.10 10.75; Ru 2.69 1.55 10.75; Ru -2.69 1.55 10.75; Rh 0.00 -3.10 -11.02; Rh 2.69 1.55 -11.02; Rh -2.69 1.55 -11.02; Ru 2.69 -3.10 10.75; Ru -2.69 -3.10 10.75; Ru -4.03 -0.78 10.75; Ru 4.03 -0.77 10.75; Rh -2.69 -3.10 -11.02; Rh -1.34 3.88 -11.02; Rh 4.03 -0.78 -11.02; Rh -4.03 -0.78 -11.02; Rh -5.37 1.55 -11.02; Ru 6.72 -0.77 10.75; Ru -6.72 -0.77 10.75; Rh -6.72 -0.78 -11.02"}, "run_times": ["relaxations with the learned potential PET-MAD, which propose the guest's sites, 3 runs (108 to 132 atoms): 135 to 227 s each on 16 vCPUs (AMD EPYC).", "r²SCAN relaxation, 7 runs (108 to 132 atoms): 100 to 625 s each on 8 vCPUs (AMD EPYC, Intel Xeon).", "r²SCAN single point, with a search for lower electronic states, in the DFT code, 2 runs (108 to 132 atoms): 33 to 122 s each on one H200.", "r²SCAN single point, with a search for lower electronic states, in the DFT code, 4 runs (108 to 132 atoms): 465 to 1,411 s each on 16 vCPUs (AMD EPYC, AMD EPYC 9755, Intel Xeon).", "PBEsol stresses of the perfect crystal, for its lattice, in the DFT code (1 atoms): 6 s on 16 vCPUs (AMD EPYC).", "PBEsol single point, with a search for lower electronic states, in the DFT code, 2 runs (108 atoms): 144 to 258 s each on 8 vCPUs (AMD EPYC).", "RPBE stresses of the perfect crystal, for its lattice, in the DFT code (1 atoms): 5 s on 16 vCPUs (AMD EPYC).", "RPBE single point, with a search for lower electronic states, in the DFT code, 2 runs (108 atoms): 247 to 452 s each on 8 vCPUs (AMD EPYC).", "PBEsol single point, with a search for lower electronic states, in the DFT code, 2 runs (132 atoms): 291 to 458 s each on 16 vCPUs (AMD EPYC, AMD EPYC 9R45).", "RPBE single point, with a search for lower electronic states, in the DFT code, 2 runs (132 atoms): 568 to 740 s each on 16 vCPUs (AMD EPYC, Intel Xeon 6975P-C).", "r²SCAN relaxation (132 atoms): 20 s on one H200.", "r²SCAN relaxation, 3 runs (132 to 133 atoms): 383 to 479 s each on 16 vCPUs (AMD EPYC, Intel Xeon).", "r²SCAN relaxation, 4 runs (132 to 133 atoms): 17 to 22 s each on one H100.", "r²SCAN single point, with a search for lower electronic states, in the DFT code, 3 runs (132 to 133 atoms): 106 to 149 s each on one H100.", "PBEsol single point, with a search for lower electronic states, in the DFT code, 3 runs (132 to 133 atoms): 37 to 60 s each on one H100.", "PBEsol single point, with a search for lower electronic states, in the DFT code (132 atoms): 1,099 s on 32 vCPUs (AMD EPYC 9755).", "RPBE single point, with a search for lower electronic states, in the DFT code, 3 runs (132 to 133 atoms): 42 to 58 s each on one H100.", "RPBE single point, with a search for lower electronic states, in the DFT code (132 atoms): 885 s on 32 vCPUs (Intel Xeon)."]}